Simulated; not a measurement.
{"formula": "K2NaPbF8", "space_group": "P2/m", "property": "orbital make-up of the electronic states", "method": {"name": "r²SCAN, with Löwdin's projections of the states", "program": "our DFT code", "known_error": "In our tests on 61 crystals, our DFT code and VASP agreed within 0.05 eV on a centre and 1 point on a share nine times in ten, but another choice of orbitals often changes a share by 10 to 60% of itself, and typically moves a centre by 0.1 eV, or by 0.3 for an early metal's d and 0.7 for a metal's p."}, "notes": ["Our DFT code projects the states on free atoms' orbitals, made orthogonal by Löwdin's method, and our own script averages over energy, so counts and shares are approximate.", "A shell's centre is the mean energy of the middle 80% of its filled states, over all its element's atoms, and its marks are the means around their 10% and 90% points. Its count includes its share of the bonds, so a formally empty shell has one too.", "What a shell has below the lowest energy that is counted, as in the 2s bands of N, O and F, is left out, so its count can be short.", "Energies are from the valence-band top, and states are counted down to −12 eV, or −17 for K 3p and Pb 6s. A shell may have gaps between its marks, so its centre is a mean and needn't be a level. Weight in a distant band can pull a mark far out, and the centre too.", "The shares of the highest filled and the lowest empty state are means over any states that are degenerate with them. Those within 0.3 eV can differ, since a flatter band nearby can outweigh that state.", "The rest of the states lies in shells that aren't named, such as most elements' outer s, or in no orbital, as between the atoms. Most metals' empty p shells aren't projected on, so their neighbours' counts and shares take in part of that weight.", "These states are calculated without spin–orbit coupling, which would split Pb 6p.", "The remaining notes are on the crystal's structure and ground state.", "Where the moments lie on non-metals, the gap in r²SCAN can be far narrower than a hybrid functional's.", "r²SCAN can choose the wrong magnetic order, or give one to a crystal that really has none."], "caution": "The crystal's structure or ground state is in some doubt; see the notes after the results.", "values": {"filled_shells": {"K 3p": {"electrons_per_atom": 6.0, "centre_eV": -9.03, "lower_mark_eV": -9.2, "upper_mark_eV": -8.9}, "Pb 6s": {"electrons_per_atom": 0.8, "centre_eV": -5.64, "lower_mark_eV": -5.8, "upper_mark_eV": -5.4}, "Pb 6p": {"electrons_per_atom": 0.7, "centre_eV": -2.52, "lower_mark_eV": -2.8, "upper_mark_eV": -1.8}, "F 2p": {"electrons_per_atom": 5.6, "centre_eV": -1.05, "lower_mark_eV": -2.7, "upper_mark_eV": -0.2}}, "shares_within_0.3_eV_of_the_valence_band_top_percent": {"F 2p": 99, "the rest": 1}, "shares_within_0.3_eV_of_the_conduction_band_bottom_percent": {"F 2p": 96, "the rest": 4}, "shares_of_the_highest_filled_state_percent": {"F 2p": 99, "the rest": 1}, "shares_of_the_lowest_empty_state_percent": {"F 2p": 94, "the rest": 6}, "other_spins_edge_below_the_valence_band_top_eV": 0.06, "other_spins_edge_above_the_conduction_band_bottom_eV": 1.7, "top_and_bottom_have_opposite_spins": false}, "structure": {"cell": {"a": 4.466, "b": 7.533, "c": 5.789, "beta": 96.04}, "sites": [["K", "2i", 0, 0.248, 0], ["Na", "1g", 0.5, 0, 0.5], ["Pb", "1h", 0.5, 0.5, 0.5], ["F", "2m", 0.0175, 0, 0.3332], ["F", "2n", 0.0838, 0.5, 0.2984], ["F", "4o", 0.4387, 0.2863, 0.7236]], "relaxed_in": "r²SCAN", "starting_structure": "a calculated one from the Alexandria database"}, "ground_state": {"method": "r²SCAN", "program": "our DFT code", "energy_above_hull_meV_per_atom": 52, "magnetic_order": "ferromagnetic", "kind_of_order_is_decided_in_this_method": false}, "notes_on_the_results": {"notes": ["The highest energy at which K 3p holds most of the states is −8.89 eV, and the next band begins 3.00 eV above that.", "The remaining notes are on the crystal's structure and ground state.", "The magnetic order is undecided, since the lowest states are too close to rank with confidence.", "The gap depends on the order: in r²SCAN and on the same k-points, another state, with opposed spins and no net moment, has a gap that is 0.08 eV wider."]}, "run_times": {"this_property": ["Our DFT code, r²SCAN single point with density of states (12 atoms, 120 k-points, 1,040-point k-mesh for the density of states, spin-polarised): 27 s on 16 vCPUs (AMD EPYC)."]}}